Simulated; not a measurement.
{"formula": "ScHfCoRh", "space_group": "F-43m", "property": "Bader charges", "method": {"name": "r²SCAN, with Bader's analysis of the density", "program": "our DFT code", "known_error": "In our tests on over 100 crystals, our DFT code's and VASP's mean charges of an element differed by 0.01 e in the median, and by about 0.3 e at most, in perchlorates, where our DFT code's match a calculation with all the electrons."}, "notes": ["A Bader charge is not an oxidation state: in a salt it's usually smaller, and in an alloy it also counts how the atoms share the space.", "Our own script averages the atoms' charges, and gives any maximum of the density on a bond between two like atoms of a non-metal or metalloid to those atoms.", "Electrons between the atoms, as in an electride, count as an atom's unless the density has a maximum there.", "The values leave out spin–orbit coupling.", "The remaining notes are on the crystal's structure and ground state.", "r²SCAN puts the magnetic metals Cr, Fe and Co too low in energy beside many of their compounds, so one that has been made can seem unstable, most of all where that element is among its competing phases.", "r²SCAN can give a metal moments that are too large, or that the real one lacks, and can choose the wrong order."], "structure": {"cell": {"a": 6.408}, "sites": [["Sc", "4a", 0, 0, 0], ["Hf", "4b", 0.5, 0.5, 0.5], ["Co", "4c", 0.25, 0.25, 0.25], ["Rh", "4d", 0.75, 0.75, 0.75]], "relaxed_in": "r²SCAN", "starting_structure": "a calculated one from the Alexandria database"}, "values": {"mean_charges_e": {"Sc": 1.55, "Hf": 1.48, "Co": -1.05, "Rh": -1.98}, "mean_basin_volumes_Å3": {"Sc": 10.1, "Hf": 14.1, "Co": 17.8, "Rh": 23.7}}, "ground_state": {"method": "r²SCAN", "program": "our DFT code", "energy_above_hull_meV_per_atom": 65, "magnetic_order": "ferromagnetic"}, "run_times": {"this_property": ["Our DFT code, r²SCAN single point with Bader charges (4 atoms, 3,456 k-points, spin-polarised): 66 s on 4 vCPUs (AMD EPYC)."]}}